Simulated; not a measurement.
{"formula": "NaCrGeS3", "space_group": "P2_1/m", "property": "electric field gradients and quadrupole couplings", "method": {"name": "r²SCAN+rVV10", "program": "dft", "known_error": "In our tests on 74 crystals, none a known magnet or with a U, 83 quadrupole couplings lay typically 10% from the measured ones, but small ones can be far off, and in four salts with nearly degenerate d orbitals Fe's Mössbauer splittings were mostly 1.6 to 3 times too large."}, "notes": ["The gradients are for atoms at rest. Vzz is the tensor's principal value of largest size. A coupling is the size of eQVzz/h, for the isotope's tabulated quadrupole moment Q (Stone, IAEA, INDC(NDS)-0833, 2021). A site's number counts its element's sites in the structure's order.", "The gradients are those of the magnetic state, whose order, uneven filling of the orbitals or slight distortion can give a site a gradient or an asymmetry that the structure's symmetry forbids. Where it makes a site's atoms differ, the largest is given. An NQR line leaves out the hyperfine field of that order, which would split it.", "The remaining notes are on the crystal's structure and ground state.", "Without a U, the gap in r²SCAN+rVV10 of a compound with moments on an open d shell can be several times too narrow.", "r²SCAN+rVV10 can choose the wrong magnetic order, or give one to a crystal that really has none."], "caution": "Some of these results are doubtful; see the notes after them.", "values": {"sites": {"Na": {"Vzz_1e21_V_per_m2": -0.66, "asymmetry": 0.53, "Vzz_axis": "at 42° to its shortest bond (to S)", "isotope": "23Na", "quadrupole_coupling_size_MHz": 1.66, "highest_NQR_line_MHz": 0.867}, "Cr": {"Vzz_1e21_V_per_m2": 0.43, "asymmetry": 0.49, "isotope": "53Cr", "quadrupole_coupling_size_MHz": 1.56, "highest_NQR_line_MHz": 0.812}, "Ge": {"Vzz_1e21_V_per_m2": -10.3, "asymmetry": 0.1, "isotope": "73Ge", "quadrupole_coupling_size_MHz": 48.9, "highest_NQR_line_MHz": 8.14}, "S1": {"Vzz_1e21_V_per_m2": 1.02, "asymmetry": 0.92, "isotope": "33S", "quadrupole_coupling_size_MHz": 1.7, "highest_NQR_line_MHz": 0.964}, "S2": {"Vzz_1e21_V_per_m2": 4.82, "asymmetry": 0.57, "isotope": "33S", "quadrupole_coupling_size_MHz": 8.09, "highest_NQR_line_MHz": 4.26}, "S3": {"Vzz_1e21_V_per_m2": -5.85, "asymmetry": 0.66, "isotope": "33S", "quadrupole_coupling_size_MHz": 9.82, "highest_NQR_line_MHz": 5.25}}}, "structure": {"cell": {"a": 6.608, "b": 3.572, "c": 10.35, "beta": 103.25}, "sites": [["Na", "2e", 0.0533, 0.25, 0.1657], ["Cr", "2e", 0.5505, 0.25, 0.1447], ["Ge", "2e", 0.3651, 0.25, 0.5599], ["S", "2e", 0.2753, 0.25, 0.9462], ["S", "2e", 0.6197, 0.25, 0.7611], ["S", "2e", 0.8108, 0.25, 0.3557]], "relaxed_in": "r²SCAN+rVV10", "starting_structure": "a calculated one from the Open Quantum Materials Database"}, "ground_state": {"method": "r²SCAN+rVV10", "program": "dft", "energy_above_hull_meV_per_atom": 12, "magnetic_order": "antiferromagnetic"}, "notes_on_the_results": {"notes": ["Where the asymmetry is near 1, Vzz's sign and axis say little."]}, "run_times": {"this_property": ["r²SCAN+rVV10 single point with electric field gradients (24 atoms, 84 k-points, spin-polarised): 55 s on 16 vCPUs (Intel Xeon)."]}}